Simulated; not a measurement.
{"film": "amorphous InGaZnO₄", "defect": "one added H", "method": "Plane-wave PAW DFT in VASP 6.6.1, with the potentials In_d, Ga_d_GW, Zn, O and H, at 450 eV, in a periodic amorphous cell of about 72 metal atoms, made self-consistent at the one k-point (¼, ¼, ¼). Each run begins with a rough one in PBEsol, which in a charged cell gives a BRMIX warning, as it starts from neutral atoms. Every run is a single point at a structure that r²SCAN relaxed in our DFT code, in a cell that a learned potential had quenched. A defect's structure is a minimum from a search about one site. It needn't be the lowest there, nor its charge the stable one. The cell has one defect for about 100 O, and a uniform background cancels any charge. Its O are matched to the perfect film's by the least movement, which also names any vacant site, and a distance from the defect is from the nearest of that site and its H. r²SCAN and LAK are meta-GGAs, and HSE06 is a screened hybrid. A quadrupole coupling, as NMR sees it, is C_Q = eQV_zz/h, where V_zz is the largest principal value in size of the electric field gradient at the nucleus, with the atoms at rest and no spin. η is that tensor's asymmetry, from 0 to 1, and near 1 the sign of C_Q means little. Q is 2.85783 for ²H, −25.58 for ¹⁷O, 772 for ¹¹⁵In, 107 for ⁷¹Ga and 122 for ⁶⁷Zn, in mb (Pyykkö, Mol. Phys. 116, 1328, 2018), the last good to 8%. The cores are frozen, so their polarisation is left out. The atoms described are any H, any hydroxyl's O, the nearest metal to any H on metal and, where electrons are trapped, the nearby metal or pair of metals whose spheres gain most s electrons in r²SCAN. Beside an H, those must also match the metals that hold the electrons in our DFT code. If that leaves no O or no metal, the most changed one is added, which is that within 4 Å whose 1s level the defect moves most, up or down. In, Ga and Zn count as bonded to O within 2.65, 2.35 and 2.5 Å, and to H within 2.45, 2.2 and 2.25, and H to O within 1.3.", "film's_making": "The film is modelled by 8 cubic, periodic and stoichiometric cells of 168 atoms, with no surface and no hydrogen of their own. A learned potential cooled each from a melt, at 10 K/ps from 1,900 to 700 K, at no pressure. r²SCAN relaxed the cells to zero pressure, though a cube keeps a shear stress of about 1 GPa, and aged them: it put a vacancy (neutral, and +2) or a proton at each O, or a hydride beside each metal atom, relaxed, undid that and relaxed again, and kept any form that was over 0.04 eV lower with no O–O or metal–metal bond. A wider search can still find lower ones. A sputtered or ALD film isn't made so, and its structure may differ.", "known_errors": "Against PySCF's r²SCAN with all electrons in 11 small molecules, the gradients at In, Ga and Zn were on average 10 to 12% too small with the usual potentials, and 2 to 4% with semicore ones, which free the next s and p shells. With either they were about 4% too small at O, and 3% too large at H. In four cells of amorphous InGaZnO₄, semicore potentials raised In's by 10%, Ga's by 9% and Zn's by 4%. No value here is corrected for that. In five defects' cells with the usual potentials, a cutoff of 600 eV or four k-points moved an element's in r²SCAN by under 1% on average. No larger cell was tried, and no second code has repeated a film.", "lab_check": "Against seven measured couplings of Zn, Ga and O in crystalline oxides and hydroxides, r²SCAN's median miss was 20%, which misses our bar of 15%, LAK's 20% and HSE06's 18%. r²SCAN's were 20 to 26% too small at three Ga, 43% at the one Zn, and up to 17% too large at three O. With semicore potentials, which we tried afterwards, its median miss was 18%. We found none at In or H, or in a film.", "series": "Quadrupole couplings: added H atoms in amorphous InGaZnO₄", "cell": {"name": "cell 8, site 121", "atoms_with_no_defect": "In24 Ga24 Zn24 O96", "side_Å": 12.92, "film's_density_g/cm³": 5.84}, "charge": "+1", "hydrogen_is": "a hydroxyl", "atoms_within_4_Å_of_the_defect_or_described_below,_by_their_numbers_in_this_cell,_xyz_in_Å": "H 168: 0.00 0.00 0.00; O 121: 0.34 0.92 0.00; O 84: -1.10 -1.13 -0.79; Zn 63: -0.61 0.26 -2.19; Ga 27: 2.13 1.15 0.46; Zn 70: -1.13 2.35 0.00; Ga 25: -2.56 -0.66 0.21; O 95: -2.71 1.14 0.59; O 85: 2.74 -0.30 1.39; O 75: -1.75 1.89 -1.77; O 122: 1.16 -0.39 -2.92; O 165: 0.37 -1.90 2.80; Zn 57: 1.61 -0.47 2.99; In 11: -0.84 -3.26 -0.65; O 140: 3.02 1.40 -1.11; O 94: 1.94 2.72 1.45; O 135: -2.75 -1.76 1.63; O 73: -1.12 3.04 1.81; Zn 58: -1.58 -1.51 3.14; Ga 29: 2.57 0.67 -2.78; Zn 66: 0.53 2.51 2.87; O 74: 0.88 -3.36 -1.82", "nuclei": [{"nucleus": "²H of atom 168", "is": "a hydroxyl's H", "neighbours_(and_how_many_O_each_metal_has)": "nearest O at 0.985 and 1.76 Å; its O has Ga at 1.86 Å (4 O), Zn at 2.04 Å (4 O), Zn at 2.48 Å (5 O)", "C_Q_MHz": {"r²SCAN": 0.228, "LAK": 0.227, "HSE06": 0.229}, "η": {"r²SCAN": 0.06, "LAK": 0.07, "HSE06": 0.06}}, {"nucleus": "¹⁷O of atom 121", "is": "a hydroxyl's O", "neighbours_(and_how_many_O_each_metal_has)": "Ga at 1.86 Å (4 O), Zn at 2.04 Å (4 O), Zn at 2.48 Å (5 O); H at 0.985 Å", "from_the_defect_Å": 0.99, "in_the_perfect_film": "Ga at 1.80 Å (4 O), Zn at 1.92 Å (4 O), Zn at 1.98 Å (5 O)", "moved_from_there_Å": 0.54, "in_the_perfect_film_in_r²SCAN": {"C_Q_MHz": 4.54, "η": 0.67}, "C_Q_MHz": {"r²SCAN": 5.48, "LAK": -5.64, "HSE06": 5.65}, "η": {"r²SCAN": 0.98, "LAK": 0.9, "HSE06": 0.95}}, {"nucleus": "⁶⁷Zn of atom 70", "is": "the most changed metal within 4 Å", "neighbours": "O at 1.93, 1.94, 2.04 and 2.08 Å; nearest metal Zn at 2.90 Å", "from_the_defect_Å": 2.61, "in_the_perfect_film": "O at 1.92, 1.96, 1.97 and 2.10 Å; nearest metal Zn at 2.95 Å", "moved_from_there_Å": 0.11, "in_the_perfect_film_in_r²SCAN": {"C_Q_MHz": 28.0, "η": 0.52}, "C_Q_MHz": {"r²SCAN": -31.2, "LAK": -31.6, "HSE06": -32.6}, "η": {"r²SCAN": 0.22, "LAK": 0.22, "HSE06": 0.21}}], "other_atoms_within_4_Å": {"columns": "the atom (and its neighbours), its distance from the defect in Å, C_Q in MHz in the perfect film in r²SCAN, the same here in r²SCAN, LAK and HSE06, and η here in r²SCAN", "rows": ["O 84 (InGaZn) 1.76 5.44 4.01 3.65 4.24 0.42", "Zn 63 (5 O) 2.29 -16.8 13.9 14.3 14.2 0.62", "Ga 27 (4 O) 2.46 -15.5 11.4 11.6 12.0 0.51", "Ga 25 (4 O) 2.65 22.6 20.1 20.1 20.9 0.11", "O 95 (InGaZn2) 3.00 3.13 3.34 3.21 3.43 0.48", "O 85 (InGaZn2) 3.08 -2.85 -2.90 -2.72 -3.04 0.54", "O 75 (In2Zn2) 3.12 1.29 1.55 1.60 1.46 0.35", "O 122 (GaZn2, was InGaZn2) 3.16 -3.30 -3.53 -3.33 -3.68 0.96", "O 165 (GaZn2) 3.41 5.23 5.14 4.85 5.30 0.47", "Zn 57 (4 O) 3.42 32.9 32.4 32.9 32.6 0.23", "In 11 (5 O) 3.43 308 311 308 328 0.15", "O 140 (Ga3) 3.51 3.20 3.99 3.73 4.14 0.68", "O 94 (InGaZn) 3.64 3.36 2.74 2.49 2.94 0.44", "O 135 (Ga2Zn) 3.65 4.86 4.86 4.53 5.05 0.07", "O 73 (GaZn3) 3.71 -2.62 -2.45 -2.29 -2.57 0.62", "Zn 58 (4 O) 3.83 30.4 30.1 30.6 30.3 0.55", "Ga 29 (4 O) 3.85 -27.6 -27.7 -27.8 -29.0 0.15", "Zn 66 (4 O) 3.85 16.7 17.1 17.4 17.3 0.22", "O 74 (In3Ga) 3.92 3.43 3.53 3.29 3.68 0.10"]}, "run_times": ["r²SCAN ground state, with core levels and field gradients, in VASP, 2 runs (168 to 169 atoms): 458 to 492 s each on 16 vCPUs (AMD EPYC, Intel Xeon).", "LAK ground state, with core levels and field gradients, in VASP (169 atoms): 519 s on 16 vCPUs (Intel Xeon).", "HSE06 ground state, with core levels and field gradients, in VASP (169 atoms): 2,767 s on 16 vCPUs (AMD EPYC)."]}